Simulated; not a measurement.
{"material": "monolayer h-BN on Ti(10-11)", "family": "monolayer boron nitride on conductors", "design": {"channel": "h-BN", "contact": "Ti", "face": "(10-11)"}, "system": "monolayer h-BN on Ti(10-11)", "channel": "h-BN", "contact": "Ti", "contact_structure": "hcp", "contact_face": "(10-11)", "method": "One unstrained sheet on a slab of the contact, relaxed in r²SCAN+rVV10 by our DFT code, with 0.1 eV of Gaussian smearing, from a structure that the learned potential PET-MAD had chosen and relaxed. The free sheet's HSE06 band edges, with spin–orbit shifts from r²SCAN in VASP, are placed by the electrostatic potential at the sheet's innermost atoms. The values are the cells' weighted mean.", "check_against_measurements": {"summary": "Against published spectra on nine clean conductors (graphite, and faces of Cu, Ni, Pt, Ir, Rh and Ru, such as those of Fernandez et al.), the hole barriers were all too low, by 0.49 eV on average. The change from one contact to another was 0.40 eV off (root mean square), against 0.93 for predicting no change, or 0.39 against 0.52 without Ni. Rh counts at the upper of its two bands, and Ru at an upper band that was read by eye from a figure of Brugger et al. (2008). With the value that they state, the change is 1.14 eV off, against 1.44. A tenth measured contact gave no result. The other properties, the metallic compounds and the layered conductors but graphite weren't compared. These figures are from single relaxations, with no second start close to the contact.", "properties": {"hole barrier": {"bar": "missed, with an error in a change of 1.14 eV if Ru counts at its source's own value, against a bar of 0.40 and 1.44 for predicting no change, though the least resolved change rests on the 0.40 eV that its upper band gives", "least_change_taken_as_resolved": "0.4 eV"}}}, "known_limit": "A grown sheet's large moiré, with its tightly and loosely bound regions, isn't represented. Free h-BN's calculated conduction edge lies at Γ and near the vacuum level, so it is probably a diffuse state outside the sheet, which a contact would move. It was shifted rigidly all the same. The barrier to the sheet's own band at K is about 0.5 eV higher.", "limits": "This is an ideal, clean and static contact to an undoped sheet, unlike a metal that is evaporated straight onto one. The free sheet's edges are moved rigidly, which leaves out the contact's screening of the gap and the mixing of their states. Barriers read from transistors can be far lower. Only pure Fe, Co and Ni have spin, and no charge density wave is looked for, though a contact's free top layer can relax into one. The sheet can shift one thin slab's work function by up to about 0.3 eV.", "caution": "Some of these results are doubtful; see the notes after them.", "definitions": "The electron barrier is the sheet's conduction edge less the Fermi level, and the hole barrier the Fermi level less its valence edge. The spacing is between the two facing planes of atoms. The work of separation parts the two without letting either relax.", "free_sheet": {"structure": "honeycomb", "lattice_A": [2.499, 2.499], "ionisation_energy_eV": 6.576, "electron_affinity_eV": 0.955}, "values": {"electron_barrier_eV": 1.97, "hole_barrier_eV": 3.65, "work_function_of_slab_underside_eV": 4.158, "vacuum_level_change_on_adding_sheet_eV": -0.825, "rigid_work_of_separation_J_per_m2": 2.042, "spacing_between_outer_planes_A": 2.247}, "cells": [{"contact_thickness": "8 planes", "contact_strains": [-0.0009, -0.0066], "area_A2": 91.97, "weight": 0.5, "values": {"electron_barrier_eV": 1.973, "hole_barrier_eV": 3.648, "work_function_of_slab_underside_eV": 4.161, "vacuum_level_change_on_adding_sheet_eV": -0.824, "rigid_work_of_separation_J_per_m2": 2.03, "spacing_between_outer_planes_A": 2.246}, "largest_force_eV_per_A": 0.04, "structure_from_learned_potential": {"cell_A": [[-2.499, 8.658, 0.0], [-8.748, -6.494, 0.0], [0.0, 0.0, 23.552]], "symbols": ["B", "N", "B", "N", "B", "N", "B", "N", "B", "N", "B", "N", "B", "N", "B", "N", "B", "N", "B", "N", "B", "N", "B", "N", "B", "N", "B", "N", "B", "N", "B", "N", "B", "N", "Ti", "Ti", "Ti", "Ti", "Ti", "Ti", "Ti", "Ti", "Ti", "Ti", "Ti", "Ti", "Ti", "Ti", "Ti", "Ti", "Ti", "Ti", "Ti", "Ti", "Ti", "Ti", "Ti", "Ti", "Ti", "Ti", "Ti", "Ti", "Ti", "Ti", "Ti", "Ti", "Ti", "Ti", "Ti", "Ti", "Ti", "Ti", "Ti", "Ti", "Ti", "Ti", "Ti", "Ti", "Ti", "Ti", "Ti", "Ti"], "positions_A": [[-14.554, -3.317, 15.625], [-14.58, -1.868, 15.995], [-15.794, -1.17, 16.263], [-15.796, 0.259, 16.552], [-17.028, 1.004, 16.388], [-16.989, 2.416, 16.041], [-13.356, -1.127, 15.658], [-13.345, 0.302, 16.056], [-14.548, 0.987, 16.433], [-14.55, 2.438, 16.506], [-15.779, 3.162, 16.22], [-15.772, 4.597, 15.982], [-10.762, -1.216, 15.684], [-10.824, 0.262, 15.68], [-12.098, 1.011, 15.829], [-12.065, 2.447, 16.165], [-13.301, 3.151, 16.419], [-13.294, 4.587, 16.296], [-14.532, 5.311, 16.032], [-14.55, 6.744, 15.714], [-9.517, 0.964, 15.657], [-9.57, 2.438, 15.844], [-10.809, 3.163, 16.037], [-10.767, 4.592, 16.247], [-12.035, 5.291, 16.079], [-12.034, 6.716, 15.917], [-7.013, 0.964, 15.606], [-7.057, 2.426, 15.843], [-8.287, 3.154, 15.876], [-8.302, 4.587, 16.19], [-9.534, 5.326, 16.259], [-9.504, 6.772, 16.29], [-10.736, 7.432, 15.755], [-10.787, 8.899, 15.86], [0.558, -0.411, 13.858], [-1.624, 1.415, 14.076], [-3.739, -3.779, 13.852], [-4.043, 3.116, 13.836], [-6.243, -1.944, 14.072], [-8.29, 0.049, 13.748], [-7.111, -4.432, 13.966], [-9.34, -2.434, 13.722], [-2.685, -1.244, 13.797], [-2.988, 5.721, 13.645], [-5.206, 0.558, 13.758], [-7.168, 2.471, 13.665], [-9.356, 2.221, 11.654], [-9.148, -4.633, 11.654], [-4.982, 5.468, 11.654], [-2.691, 3.664, 11.654], [-4.774, -1.386, 11.654], [-7.065, 0.418, 11.654], [-7.617, 4.456, 11.503], [-7.409, -2.399, 11.503], [-3.243, 7.702, 11.503], [-9.7, -0.595, 11.503], [-3.035, 0.848, 11.503], [-5.326, 2.652, 11.503], [-7.464, 2.278, 9.427], [-7.256, -4.576, 9.427], [-3.09, 5.525, 9.427], [-9.547, -2.773, 9.427], [-2.882, -1.33, 9.427], [-5.173, 0.474, 9.427], [-5.726, 4.512, 9.069], [-5.518, -2.342, 9.069], [-10.1, 1.265, 9.069], [-7.809, -0.538, 9.069], [-1.144, 0.905, 9.069], [-3.435, 2.708, 9.069], [-5.573, 2.335, 7.308], [-7.864, 4.139, 7.308], [-9.947, -0.912, 7.308], [-7.656, -2.716, 7.308], [-3.49, 7.386, 7.308], [-3.282, 0.531, 7.308], [-3.834, 4.569, 7.0], [-3.626, -2.286, 7.0], [-8.208, 1.322, 7.0], [-5.917, -0.482, 7.0], [-8.0, -5.532, 7.0], [-1.543, 2.765, 7.0]]}, "structure_after_dft": {"cell_A": [[-2.499, 8.658, 0.0], [-8.748, -6.494, 0.0], [0.0, 0.0, 23.552]], "symbols": ["B", "N", "B", "N", "B", "N", "B", "N", "B", "N", "B", "N", "B", "N", "B", "N", "B", "N", "B", "N", "B", "N", "B", "N", "B", "N", "B", "N", "B", "N", "B", "N", "B", "N", "Ti", "Ti", "Ti", "Ti", "Ti", "Ti", "Ti", "Ti", "Ti", "Ti", "Ti", "Ti", "Ti", "Ti", "Ti", "Ti", "Ti", "Ti", "Ti", "Ti", "Ti", "Ti", "Ti", "Ti", "Ti", "Ti", "Ti", "Ti", "Ti", "Ti", "Ti", "Ti", "Ti", "Ti", "Ti", "Ti", "Ti", "Ti", "Ti", "Ti", "Ti", "Ti", "Ti", "Ti", "Ti", "Ti", "Ti", "Ti"], "positions_A": [[-14.465, -3.099, 15.673], [-14.503, -1.637, 16.016], [-15.683, -0.97, 16.487], [-15.694, 0.479, 16.669], [-16.91, 1.195, 16.347], [-16.892, 2.624, 16.052], [-13.259, -0.885, 15.691], [-13.264, 0.543, 16.128], [-14.461, 1.219, 16.537], [-14.466, 2.675, 16.61], [-15.677, 3.384, 16.239], [-15.676, 4.83, 16.007], [-10.675, -0.963, 15.791], [-10.71, 0.51, 15.91], [-12.004, 1.255, 15.942], [-11.972, 2.673, 16.371], [-13.215, 3.384, 16.519], [-13.196, 4.792, 16.204], [-14.431, 5.552, 16.026], [-14.448, 7.001, 15.802], [-9.43, 1.184, 15.949], [-9.437, 2.636, 16.185], [-10.692, 3.349, 16.296], [-10.639, 4.787, 16.336], [-11.903, 5.452, 15.924], [-11.947, 6.908, 15.826], [-6.921, 1.164, 15.628], [-6.981, 2.643, 15.884], [-8.176, 3.347, 16.247], [-8.16, 4.766, 16.577], [-9.397, 5.498, 16.393], [-9.381, 6.933, 16.166], [-10.639, 7.602, 15.686], [-10.703, 9.082, 15.87], [0.409, -0.649, 13.769], [-1.395, 1.472, 14.146], [-3.549, -3.582, 13.877], [-4.236, 2.894, 13.751], [-6.516, -1.928, 13.931], [-8.2, 0.243, 13.755], [-7.508, -4.385, 14.001], [-9.247, -2.33, 13.639], [-2.312, -1.176, 13.851], [-3.247, 5.399, 13.574], [-5.411, 0.446, 13.758], [-6.983, 2.605, 13.665], [-9.356, 2.221, 11.56], [-9.148, -4.633, 11.56], [-4.982, 5.468, 11.56], [-2.691, 3.664, 11.56], [-4.774, -1.386, 11.56], [-7.065, 0.418, 11.56], [-7.617, 4.456, 11.386], [-7.409, -2.399, 11.386], [-3.243, 7.702, 11.386], [-9.7, -0.595, 11.386], [-3.035, 0.848, 11.386], [-5.326, 2.652, 11.386], [-7.464, 2.278, 9.382], [-7.256, -4.576, 9.382], [-3.09, 5.525, 9.382], [-9.547, -2.773, 9.382], [-2.882, -1.33, 9.382], [-5.173, 0.474, 9.382], [-5.726, 4.512, 9.065], [-5.518, -2.342, 9.065], [-10.1, 1.265, 9.065], [-7.809, -0.538, 9.065], [-1.144, 0.905, 9.065], [-3.435, 2.708, 9.065], [-5.573, 2.335, 7.261], [-7.864, 4.139, 7.261], [-9.947, -0.912, 7.261], [-7.656, -2.716, 7.261], [-3.49, 7.386, 7.261], [-3.282, 0.531, 7.261], [-3.834, 4.569, 6.933], [-3.626, -2.286, 6.933], [-8.208, 1.322, 6.933], [-5.917, -0.482, 6.933], [-8.0, -5.532, 6.933], [-1.543, 2.765, 6.933]]}}, {"contact_thickness": "10 planes", "contact_strains": [-0.0009, -0.0066], "area_A2": 91.97, "weight": 0.5, "values": {"electron_barrier_eV": 1.968, "hole_barrier_eV": 3.653, "work_function_of_slab_underside_eV": 4.156, "vacuum_level_change_on_adding_sheet_eV": -0.826, "rigid_work_of_separation_J_per_m2": 2.055, "spacing_between_outer_planes_A": 2.248}, "largest_force_eV_per_A": 0.002, "structure_from_learned_potential": {"cell_A": [[-2.499, 8.658, 0.0], [-8.748, -6.494, 0.0], [0.0, 0.0, 25.804]], "symbols": ["B", "N", "B", "N", "B", "N", "B", "N", "B", "N", "B", "N", "B", "N", "B", "N", "B", "N", "B", "N", "B", "N", "B", "N", "B", "N", "B", "N", "B", "N", "B", "N", "B", "N", "Ti", "Ti", "Ti", "Ti", "Ti", "Ti", "Ti", "Ti", "Ti", "Ti", "Ti", "Ti", "Ti", "Ti", "Ti", "Ti", "Ti", "Ti", "Ti", "Ti", "Ti", "Ti", "Ti", "Ti", "Ti", "Ti", "Ti", "Ti", "Ti", "Ti", "Ti", "Ti", "Ti", "Ti", "Ti", "Ti", "Ti", "Ti", "Ti", "Ti", "Ti", "Ti", "Ti", "Ti", "Ti", "Ti", "Ti", "Ti", "Ti", "Ti", "Ti", "Ti", "Ti", "Ti", "Ti", "Ti", "Ti", "Ti", "Ti", "Ti"], "positions_A": [[-14.559, -3.326, 17.87], [-14.583, -1.877, 18.246], [-15.796, -1.181, 18.523], [-15.798, 0.249, 18.804], [-17.031, 0.993, 18.631], [-16.993, 2.406, 18.285], [-13.36, -1.138, 17.909], [-13.348, 0.292, 18.303], [-14.55, 0.977, 18.681], [-14.552, 2.428, 18.744], [-15.782, 3.152, 18.463], [-15.775, 4.587, 18.22], [-10.764, -1.226, 17.921], [-10.826, 0.252, 17.928], [-12.1, 0.998, 18.074], [-12.067, 2.437, 18.395], [-13.304, 3.142, 18.649], [-13.297, 4.575, 18.524], [-14.533, 5.299, 18.262], [-14.554, 6.734, 17.948], [-9.521, 0.955, 17.909], [-9.572, 2.427, 18.102], [-10.81, 3.154, 18.284], [-10.767, 4.582, 18.488], [-12.036, 5.278, 18.291], [-12.036, 6.707, 18.149], [-7.017, 0.955, 17.853], [-7.061, 2.416, 18.09], [-8.29, 3.144, 18.138], [-8.304, 4.574, 18.456], [-9.536, 5.315, 18.512], [-9.506, 6.761, 18.53], [-10.738, 7.422, 17.991], [-10.791, 8.89, 18.104], [0.546, -0.41, 16.111], [-1.635, 1.435, 16.314], [-3.765, -3.775, 16.105], [-4.059, 3.126, 16.076], [-6.266, -1.937, 16.31], [-8.3, 0.052, 15.993], [-7.123, -4.431, 16.222], [-9.343, -2.432, 15.961], [-2.692, -1.247, 16.049], [-2.994, 5.725, 15.887], [-5.208, 0.558, 16.007], [-7.171, 2.468, 15.912], [-9.356, 2.221, 13.9], [-9.148, -4.633, 13.9], [-4.982, 5.468, 13.9], [-2.691, 3.664, 13.9], [-4.774, -1.386, 13.9], [-7.065, 0.418, 13.9], [-7.617, 4.456, 13.721], [-7.409, -2.399, 13.721], [-3.243, 7.702, 13.721], [-9.7, -0.595, 13.721], [-3.035, 0.848, 13.721], [-5.326, 2.652, 13.721], [-7.464, 2.278, 11.698], [-7.256, -4.576, 11.698], [-3.09, 5.525, 11.698], [-9.547, -2.773, 11.698], [-2.882, -1.33, 11.698], [-5.173, 0.474, 11.698], [-5.726, 4.512, 11.384], [-5.518, -2.342, 11.384], [-10.1, 1.265, 11.384], [-7.809, -0.538, 11.384], [-1.144, 0.905, 11.384], [-3.435, 2.708, 11.384], [-5.573, 2.335, 9.454], [-7.864, 4.139, 9.454], [-9.947, -0.912, 9.454], [-7.656, -2.716, 9.454], [-3.49, 7.386, 9.454], [-3.282, 0.531, 9.454], [-3.834, 4.569, 9.052], [-3.626, -2.286, 9.052], [-8.208, 1.322, 9.052], [-5.917, -0.482, 9.052], [-8.0, -5.532, 9.052], [-1.543, 2.765, 9.052], [-3.681, 2.392, 7.327], [-5.972, 4.195, 7.327], [-8.055, -0.855, 7.327], [-5.764, -2.659, 7.327], [-10.346, 0.948, 7.327], [-1.39, 0.588, 7.327], [-1.943, 4.626, 7.0], [-4.234, 6.43, 7.0], [-6.317, 1.379, 7.0], [-4.026, -0.425, 7.0], [-8.608, 3.183, 7.0], [-8.4, -3.672, 7.0]]}, "structure_after_dft": {"cell_A": [[-2.499, 8.658, 0.0], [-8.748, -6.494, 0.0], [0.0, 0.0, 25.804]], "symbols": ["B", "N", "B", "N", "B", "N", "B", "N", "B", "N", "B", "N", "B", "N", "B", "N", "B", "N", "B", "N", "B", "N", "B", "N", "B", "N", "B", "N", "B", "N", "B", "N", "B", "N", "Ti", "Ti", "Ti", "Ti", "Ti", "Ti", "Ti", "Ti", "Ti", "Ti", "Ti", "Ti", "Ti", "Ti", "Ti", "Ti", "Ti", "Ti", "Ti", "Ti", "Ti", "Ti", "Ti", "Ti", "Ti", "Ti", "Ti", "Ti", "Ti", "Ti", "Ti", "Ti", "Ti", "Ti", "Ti", "Ti", "Ti", "Ti", "Ti", "Ti", "Ti", "Ti", "Ti", "Ti", "Ti", "Ti", "Ti", "Ti", "Ti", "Ti", "Ti", "Ti", "Ti", "Ti", "Ti", "Ti", "Ti", "Ti", "Ti", "Ti"], "positions_A": [[-14.48, -3.086, 17.922], [-14.516, -1.624, 18.268], [-15.696, -0.957, 18.736], [-15.707, 0.492, 18.922], [-16.923, 1.207, 18.596], [-16.906, 2.637, 18.303], [-13.271, -0.873, 17.943], [-13.277, 0.555, 18.376], [-14.475, 1.23, 18.787], [-14.48, 2.686, 18.858], [-15.691, 3.398, 18.488], [-15.69, 4.844, 18.257], [-10.688, -0.948, 18.034], [-10.723, 0.525, 18.161], [-12.017, 1.271, 18.194], [-11.986, 2.686, 18.638], [-13.23, 3.396, 18.778], [-13.212, 4.805, 18.464], [-14.445, 5.566, 18.28], [-14.46, 7.013, 18.053], [-9.444, 1.199, 18.201], [-9.452, 2.651, 18.437], [-10.707, 3.361, 18.568], [-10.654, 4.799, 18.598], [-11.918, 5.465, 18.185], [-11.959, 6.919, 18.08], [-6.935, 1.178, 17.878], [-6.996, 2.656, 18.133], [-8.19, 3.36, 18.497], [-8.173, 4.78, 18.824], [-9.411, 5.512, 18.646], [-9.394, 6.946, 18.417], [-10.653, 7.615, 17.939], [-10.718, 9.095, 18.12], [0.391, -0.655, 16.014], [-1.406, 1.478, 16.406], [-3.563, -3.563, 16.127], [-4.253, 2.905, 16.003], [-6.534, -1.928, 16.18], [-8.21, 0.251, 16.005], [-7.529, -4.386, 16.287], [-9.261, -2.324, 15.897], [-2.32, -1.171, 16.108], [-3.253, 5.401, 15.827], [-5.424, 0.453, 16.022], [-6.994, 2.612, 15.914], [-9.356, 2.221, 13.818], [-9.148, -4.633, 13.818], [-4.982, 5.468, 13.818], [-2.691, 3.664, 13.818], [-4.774, -1.386, 13.818], [-7.065, 0.418, 13.818], [-7.617, 4.456, 13.619], [-7.409, -2.399, 13.619], [-3.243, 7.702, 13.619], [-9.7, -0.595, 13.619], [-3.035, 0.848, 13.619], [-5.326, 2.652, 13.619], [-7.464, 2.278, 11.641], [-7.256, -4.576, 11.641], [-3.09, 5.525, 11.641], [-9.547, -2.773, 11.641], [-2.882, -1.33, 11.641], [-5.173, 0.474, 11.641], [-5.726, 4.512, 11.325], [-5.518, -2.342, 11.325], [-10.1, 1.265, 11.325], [-7.809, -0.538, 11.325], [-1.144, 0.905, 11.325], [-3.435, 2.708, 11.325], [-5.573, 2.335, 9.407], [-7.864, 4.139, 9.407], [-9.947, -0.912, 9.407], [-7.656, -2.716, 9.407], [-3.49, 7.386, 9.407], [-3.282, 0.531, 9.407], [-3.834, 4.569, 9.074], [-3.626, -2.286, 9.074], [-8.208, 1.322, 9.074], [-5.917, -0.482, 9.074], [-8.0, -5.532, 9.074], [-1.543, 2.765, 9.074], [-3.681, 2.392, 7.283], [-5.972, 4.195, 7.283], [-8.055, -0.855, 7.283], [-5.764, -2.659, 7.283], [-10.346, 0.948, 7.283], [-1.39, 0.588, 7.283], [-1.943, 4.626, 6.933], [-4.234, 6.43, 6.933], [-6.317, 1.379, 6.933], [-4.026, -0.425, 6.933], [-8.608, 3.183, 6.933], [-8.4, -3.672, 6.933]]}}], "notes_on_the_results": {"notes": ["in the first cell, the contact's top atoms have rearranged, by up to 0.46 Å over the learned potential's relaxation and DFT's, while the slab's underside was held flat, so the barriers and the step in the vacuum level include any change that this makes in the contact", "in the first cell, the learned potential slid the contact's top layer out of its crystal's stacking, and DFT left it 0.7 Å out without trying the crystal's own, so the barriers and the step in the vacuum level include any change that this makes in the contact", "in the first cell, the atoms of the sheet's lowest plane lie from 1.76 to 2.80 Å over the contact's top plane, and the barriers are means over places that differ by up to 0.60 eV", "in the second cell, the contact's top atoms have rearranged, by up to 0.47 Å over the learned potential's relaxation and DFT's, while the slab's underside was held flat, so the barriers and the step in the vacuum level include any change that this makes in the contact", "in the second cell, the learned potential slid the contact's top layer out of its crystal's stacking, and DFT left it 0.7 Å out without trying the crystal's own, so the barriers and the step in the vacuum level include any change that this makes in the contact", "in the second cell, the atoms of the sheet's lowest plane lie from 1.76 to 2.80 Å over the contact's top plane, and the barriers are means over places that differ by up to 0.59 eV", "the sheet is bound by over 2 J/m², so mixed states probably fill its gap, and the barriers only say where the free sheet's edges would lie"]}, "run_times": ["starting structure from the learned potential PET-MAD, 2 runs (82 to 94 atoms): 106 to 140 s each on 16 vCPUs (AMD EPYC).", "r²SCAN+rVV10 relaxation in our DFT code, 3 runs (82 to 94 atoms): 630 to 3,414 s each on 16 vCPUs (AMD EPYC, Intel Xeon).", "r²SCAN+rVV10 single point in our DFT code, 2 runs (82 to 94 atoms): 68 to 199 s each on 60 vCPUs (AMD EPYC, Intel Xeon).", "r²SCAN+rVV10 single points on the whole and its two parts in our DFT code, 2 runs (82 to 94 atoms): 102 to 132 s each on 16 vCPUs (AMD EPYC)."]}